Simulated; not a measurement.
{"series": "The ions of ZrCp2Meₙ, in the gas", "what_changes": "the number of Me ligands, n", "about": "These values are gathered from the members' own records, and the series may have further members that aren't given here. A pair of members is compared in the methods that have both. The methods disagree on it if two put it in opposite orders, each by more than any stated margin, and it's otherwise too close to tell if one is within that margin. Signs are counted likewise. A percentage is null where the mean size is within the margin. Agreement between methods doesn't show that they're right.", "quantities": [{"quantity": "the vertical ionisation energy, in eV", "methods_and_checks": ["Single points in PySCF, in a triple-zeta basis with diffuse functions (quadruple zeta for CCSD(T)), on ωB97X-D3(BJ) structures, with a shared spin–orbit shift and, unless the value is vertical, zero-point energy. A member may never have been made. The check that follows covers only the members that are marked as within it. On 24 measured vertical ionisation energies of transition metals' compounds (d⁰ and d¹⁰ halides and oxides, metallocenes and two carbonyls), ωB97M-V is off by a mean of 0.22 eV (2.3%), which passes the limit of 5% that was set beforehand, as do its trends."], "members": [{"member": "ZrCp2", "ωB97M-V": 5.26, "PBE0-D3(BJ)": 5.34, "r²SCAN-D4": 5.42, "B2GP-PLYP-D3(BJ)": 5.27}, {"member": "ZrCp2Me", "ωB97M-V": 5.73, "PBE0-D3(BJ)": 5.72, "r²SCAN-D4": 5.77, "B2GP-PLYP-D3(BJ)": 5.68}, {"member": "ZrCp2Me2", "ωB97M-V": 8.58, "PBE0-D3(BJ)": 8.26, "r²SCAN-D4": 8.1, "B2GP-PLYP-D3(BJ)": 8.43}], "agreement": {"margin": 0.05, "all methods": {"on_each_member's_sign": {"agree": 3, "disagree": 0}, "on_each_pair's_order": {"agree": 3, "disagree": 0}}, "PBE0-D3(BJ) against ωB97M-V": {"on_each_member's_sign": {"agree": 3, "disagree": 0}, "on_each_pair's_order": {"agree": 3, "disagree": 0}, "mean_difference": -0.0833, "mean_absolute_difference_as_percent_of_the_mean_size": 2.1, "mean_absolute_difference_in_changes_between_members_as_percent_of_their_mean_size": 12.0}, "r²SCAN-D4 against ωB97M-V": {"on_each_member's_sign": {"agree": 3, "disagree": 0}, "on_each_pair's_order": {"agree": 3, "disagree": 0}, "mean_difference": -0.0933, "mean_absolute_difference_as_percent_of_the_mean_size": 3.5, "mean_absolute_difference_in_changes_between_members_as_percent_of_their_mean_size": 19.3}, "B2GP-PLYP-D3(BJ) against ωB97M-V": {"on_each_member's_sign": {"agree": 3, "disagree": 0}, "on_each_pair's_order": {"agree": 3, "disagree": 0}, "mean_difference": -0.0633, "mean_absolute_difference_as_percent_of_the_mean_size": 1.1, "mean_absolute_difference_in_changes_between_members_as_percent_of_their_mean_size": 4.8}}}, {"quantity": "the adiabatic ionisation energy, in eV", "methods_and_checks": ["Single points in PySCF, in a triple-zeta basis with diffuse functions (quadruple zeta for CCSD(T)), on ωB97X-D3(BJ) structures, with a shared spin–orbit shift and, unless the value is vertical, zero-point energy. A member may never have been made. Each ion has the lowest form that any start reached. Other isomers weren't searched for, and may lie lower. The check that follows covers only the members that are marked as within it. On 23 measured adiabatic ionisation energies of transition metals' compounds (small oxides, carbonyls, Cp compounds and three monofluorides), ωB97M-V is off by a mean of 0.22 eV (2.9%), which passes the limit of 5% that was set beforehand, as do its trends."], "members": [{"member": "ZrCp2", "ωB97M-V": 5.2, "PBE0-D3(BJ)": 5.25, "r²SCAN-D4": 5.32, "B2GP-PLYP-D3(BJ)": 5.19}, {"member": "ZrCp2Me", "ωB97M-V": 5.71, "PBE0-D3(BJ)": 5.69, "r²SCAN-D4": 5.75, "B2GP-PLYP-D3(BJ)": 5.65}, {"member": "ZrCp2Me2", "ωB97M-V": 7.7, "PBE0-D3(BJ)": 7.56, "r²SCAN-D4": 7.52, "B2GP-PLYP-D3(BJ)": 7.63}], "agreement": {"margin": 0.05, "all methods": {"on_each_member's_sign": {"agree": 3, "disagree": 0}, "on_each_pair's_order": {"agree": 3, "disagree": 0}}, "PBE0-D3(BJ) against ωB97M-V": {"on_each_member's_sign": {"agree": 3, "disagree": 0}, "on_each_pair's_order": {"agree": 3, "disagree": 0}, "mean_difference": -0.0367, "mean_absolute_difference_as_percent_of_the_mean_size": 1.1, "mean_absolute_difference_in_changes_between_members_as_percent_of_their_mean_size": 7.6}, "r²SCAN-D4 against ωB97M-V": {"on_each_member's_sign": {"agree": 3, "disagree": 0}, "on_each_pair's_order": {"agree": 3, "disagree": 0}, "mean_difference": -0.00667, "mean_absolute_difference_as_percent_of_the_mean_size": 1.8, "mean_absolute_difference_in_changes_between_members_as_percent_of_their_mean_size": 12.0}, "B2GP-PLYP-D3(BJ) against ωB97M-V": {"on_each_member's_sign": {"agree": 3, "disagree": 0}, "on_each_pair's_order": {"agree": 3, "disagree": 0}, "mean_difference": -0.0467, "mean_absolute_difference_as_percent_of_the_mean_size": 0.8, "mean_absolute_difference_in_changes_between_members_as_percent_of_their_mean_size": 2.4}}}, {"quantity": "the adiabatic electron affinity, in eV", "methods_and_checks": ["Single points in PySCF, in a triple-zeta basis with diffuse functions (quadruple zeta for CCSD(T)), on ωB97X-D3(BJ) structures, with a shared spin–orbit shift and, unless the value is vertical, zero-point energy. A member may never have been made. Each ion has the lowest form that any start reached. Other isomers weren't searched for, and may lie lower. The check that follows covers only the members that are marked as within it. On 36 measured adiabatic electron affinities of transition metals' compounds (mostly oxides and carbonyls, with only two halides), ωB97M-V is off by a mean of 0.20 eV (9.8%), which passes the limit of 12% that was set beforehand, as do its trends."], "members": [{"member": "ZrCp2", "ωB97M-V": 0.27, "PBE0-D3(BJ)": 0.43, "r²SCAN-D4": 0.52, "B2GP-PLYP-D3(BJ)": 0.37}, {"member": "ZrCp2Me", "note": "The methods disagree on the spin of ZrCp2Me⁻: the triplet is lower in PBE0-D3(BJ) and r²SCAN-D4, by up to 0.10 eV. The relaxed ZrCp2Me⁻ is taken as the singlet in every method.", "ωB97M-V": 0.17, "PBE0-D3(BJ)": 0.15, "r²SCAN-D4": 0.19, "B2GP-PLYP-D3(BJ)": 0.27}, {"member": "ZrCp2Me2", "ωB97M-V": 0.18, "PBE0-D3(BJ)": 0.21, "r²SCAN-D4": 0.26, "B2GP-PLYP-D3(BJ)": 0.13}], "agreement": {"margin": 0.05, "all methods": {"on_each_member's_sign": {"agree": 3, "disagree": 0}, "on_each_pair's_order": {"agree": 2, "disagree": 1}}, "PBE0-D3(BJ) against ωB97M-V": {"on_each_member's_sign": {"agree": 3, "disagree": 0}, "on_each_pair's_order": {"agree": 2, "disagree": 0, "too_close_to_tell": 1}, "mean_difference": 0.0567, "mean_absolute_difference_as_percent_of_the_mean_size": 33.9, "mean_absolute_difference_in_changes_between_members_as_percent_of_their_mean_size": 180.0}, "r²SCAN-D4 against ωB97M-V": {"on_each_member's_sign": {"agree": 3, "disagree": 0}, "on_each_pair's_order": {"agree": 2, "disagree": 0, "too_close_to_tell": 1}, "mean_difference": 0.117, "mean_absolute_difference_as_percent_of_the_mean_size": 56.5, "mean_absolute_difference_in_changes_between_members_as_percent_of_their_mean_size": 230.0}, "B2GP-PLYP-D3(BJ) against ωB97M-V": {"on_each_member's_sign": {"agree": 3, "disagree": 0}, "on_each_pair's_order": {"agree": 2, "disagree": 0, "too_close_to_tell": 1}, "mean_difference": 0.05, "mean_absolute_difference_as_percent_of_the_mean_size": 40.3, "mean_absolute_difference_in_changes_between_members_as_percent_of_their_mean_size": 150.0}}}, {"quantity": "the peak of the total cross section for ionisation by electrons, in Å²", "methods_and_checks": ["The binary-encounter-Bethe (BEB) model, on PySCF's Hartree–Fock orbitals with its threshold moved to DFT's ionisation energy, or on G₀W₀'s levels from ωB97X-D3(BJ). Both have core potentials beyond Ne. On 1 measured peak cross section of a transition metal's compound, BEB on Hartree–Fock's levels is off by 0.30 Å² (2.0%), but that is too few to judge."], "members": [{"member": "ZrCp2", "BEB on Hartree–Fock's levels": 27.9, "BEB on G₀W₀'s levels": 32.0}, {"member": "ZrCp2Me", "BEB on Hartree–Fock's levels": 29.8, "BEB on G₀W₀'s levels": 33.9}, {"member": "ZrCp2Me2", "BEB on Hartree–Fock's levels": 32.1, "BEB on G₀W₀'s levels": 36.7}], "agreement": {"BEB on G₀W₀'s levels against BEB on Hartree–Fock's levels": {"on_each_member's_sign": {"agree": 3, "disagree": 0}, "on_each_pair's_order": {"agree": 3, "disagree": 0}, "mean_difference": 4.27, "mean_absolute_difference_as_percent_of_the_mean_size": 14.3, "mean_absolute_difference_in_changes_between_members_as_percent_of_their_mean_size": 11.9}}}, {"quantity": "the mean static electronic polarisability, in Å³", "methods_and_checks": ["ωB97M-V without its VV10 term, in PySCF, with all electrons in x2c-TZVPPall and diffuse functions. The polarisability is the electronic part alone, from the dipole in small static fields. The check that follows covers only the members that are marked as within it. On 16 measured polarisabilities (of hydrides, halides, three metallocenes and OsO4), ωB97M-V is off by a mean of 0.31 Å³ (3.6%), which passes the limit of 6% that was set beforehand, as do its trends."], "members": [{"member": "ZrCp2", "ωB97M-V": 23.1}, {"member": "ZrCp2Me", "ωB97M-V": 23.3}, {"member": "ZrCp2Me2", "ωB97M-V": 25.0}]}]}